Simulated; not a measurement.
{"formula": "Ba8Pt3Au2", "space_group": "C2/m", "property": "relaxed structure and formation energy", "method": {"name": "r²SCAN", "program": "our DFT code", "known_error": "On alloys and other crystals with few anions or none in our tests, it missed measured formation enthalpies by 0.05 eV per atom and volumes by 1.5% on average. Its competing phases and elements may have used any of our builds. Put on one zero, their energies agreed within 0.13 meV per atom in nine of ten, but about one magnetic run in fifty ended in another state."}, "notes": ["A learned potential took the relaxation's first steps, and DFT finished it. No distortion of lower symmetry was looked for, except any that an order of spins or orbitals brings, so the crystal may be unstable against one.", "The values with spin–orbit coupling rest on a further run, with no atom moved. All the others leave it out. In our tests on six compounds, our DFT code and VASP differed by 0.01 eV per atom on average in the coupling's effect on the formation energy.", "The hull is built from a list of measured and predicted phases of these elements, in the same method. Most of those were relaxed by a learned potential and then loosely by DFT, which in a few left the potential's cell as it was.", "In our tests the cohesive energies of 22 transition metals missed by 0.4 eV per atom on average, and a compound carries its elements' errors in proportion.", "The states at the Fermi level are averaged over about 0.1 eV.", "A label such as Ba1 counts that element's sites, in the structure's order.", "The formation energy is relative to bcc Ba, fcc Pt and fcc Au.", "Our list of phases has no other structure of this formula, so none was compared."], "values": {"formation_energy_eV_per_atom": -0.706, "energy_above_hull_meV_per_atom": 37, "cohesive_energy_eV_per_atom": 3.8, "band_gap_eV": 0.0, "states_at_fermi_level_per_eV_per_atom": 0.51, "unenhanced_sommerfeld_coefficient_mJ_per_K2_per_mol_of_atoms": 1.21, "density_g_per_cm3": 6.19, "volume_Å3_per_atom": 42.85, "magnetic_order": "none", "formation_energy_with_spin_orbit_eV_per_atom": -0.667, "band_gap_with_spin_orbit_eV": 0.0, "states_at_fermi_level_with_spin_orbit_per_eV_per_atom": 0.51, "dimensions_of_bonding": 3, "is_polar": false, "nearest_neighbours_Å": {"Ba–Pt": 3.1, "Ba–Au": 3.36}, "neighbours": {"Ba1": "3 Pt at 3.14 Å and 1 Au at 3.38 Å", "Ba2": "2 Pt at 3.10 Å and 1 Au at 3.39 Å", "Ba3": "2 Pt at 3.13 and 3.14 Å and 2 Au at 3.36 and 3.37 Å", "Pt1": "6 Ba (4 at 3.13 and 2 at 3.14 Å) [octahedron, angles 86 to 94°]", "Pt2": "6 Ba (2 at 3.10 and 4 at 3.14 Å) [octahedron, angles 85 to 93°]", "Au": "6 Ba at 3.36 to 3.39 Å [trigonal prism]"}, "lowest_mixture_of_other_formulas": [{"formula": "Ba2Pt", "space_group": "R-3m", "share_of_atoms": 0.692, "formation_energy_eV_per_atom": -0.723, "structure_is_from": "Alexandria"}, {"formula": "BaAu", "space_group": "Pnma", "share_of_atoms": 0.308, "formation_energy_eV_per_atom": -0.789, "structure_is_from": "the Materials Project"}], "energy_above_that_mixture_meV_per_atom": 37}, "structure": {"cell": {"a": 16.749, "b": 9.058, "c": 7.79, "beta": 109.49}, "sites": [["Ba", "4i", 0.1081, 0, 0.4165], ["Ba", "4i", 0.3893, 0, 0.5869], ["Ba", "8j", 0.1164, 0.2355, 0.9087], ["Pt", "2a", 0, 0, 0], ["Pt", "4h", 0, 0.2556, 0.5], ["Au", "4i", 0.257, 0, 0.8354]], "relaxed_in": "r²SCAN", "before_relaxation": {"source": "a calculated one from the Alexandria database", "space_group": "C2/m", "cell": {"a": 16.971, "b": 9.134, "c": 7.862, "beta": 109.49}, "sites": [["Ba", "4i", 0.1077, 0, 0.416], ["Ba", "4i", 0.3894, 0, 0.5878], ["Ba", "8j", 0.1154, 0.2373, 0.9086], ["Pt", "2a", 0, 0, 0], ["Pt", "4h", 0, 0.2561, 0.5], ["Au", "4i", 0.2558, 0, 0.8357]]}}, "notes_on_the_results": {"notes": ["No lower state came from starting with parallel spins."]}, "run_times": {"relaxation_and_ground_state": ["The learned potential PET-MAD, first guess at the structure, which DFT may not use (13 atoms): 15 s on 4 vCPUs (AMD EPYC).", "Our DFT code, r²SCAN single point, 2 runs (13 atoms): 24 s (72 k-points, light settings) and 41 s (24 k-points, spin-polarised) on 4 vCPUs (AMD EPYC).", "Our DFT code, r²SCAN single point, 2 runs (13 atoms, 72 k-points, spin-polarised, light settings): 16 to 21 s each on 16 vCPUs (AMD EPYC).", "Our DFT code, r²SCAN relaxation, 2 runs (13 atoms): 20 s (75 k-points, 5 steps) and 24 s (189 k-points, 2 steps) on 16 vCPUs (AMD EPYC).", "Our DFT code, r²SCAN single point with band energies (13 atoms, 100 k-points, bands at 142 k-points): 39 s on 16 vCPUs (AMD EPYC).", "Our DFT code, r²SCAN single point with density of states (13 atoms, 48 k-points, 384-point k-mesh for the density of states): 27 s on 16 vCPUs (AMD EPYC).", "Our DFT code, r²SCAN+SOC single point with density of states (13 atoms, 48 k-points, 384-point k-mesh for the density of states): 78 s on 16 vCPUs (AMD EPYC).", "Together these used 65 vCPU-minutes."]}}